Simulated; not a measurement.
{"formula": "BaGe2P2", "space_group": "P4_2mc", "property": "quasiparticle band gap", "method": {"name": "G₀W₀ from r²SCAN, without phonons or spin–orbit coupling, but for the values that name the coupling", "program": "dft", "known_error": "In our tests on 44 semiconductors without heavy atoms, none an oxide, G₀W₀ from r²SCAN missed the measured band gap by 0.15 eV on average, and was more often too wide."}, "notes": ["For the gap with spin–orbit coupling, each band edge is moved as the coupling moves it in r²SCAN.", "The DFT code gives the quasiparticle levels, and our own scripts extrapolate them in plane waves and k-points and interpolate them onto a denser mesh of k-points.", "Coordinates of k are in the reciprocal axes of the conventional cell."], "structure": {"cell": {"a": 7.66, "c": 8.54}, "sites": [["Ba", "2a", 0, 0, 0], ["Ba", "2c", 0, 0.5, 0.0287], ["Ge", "4e", 0.1666, 0.5, 0.6174], ["Ge", "4e", 0.3321, 0.5, 0.369], ["P", "8f", 0.2349, 0.2503, 0.7588]], "relaxed_in": "r²SCAN", "starting_structure": "a measured one from the Crystallography Open Database"}, "values": {"band_gap_eV": 1.32, "gap_type": "indirect", "valence_top_at": "Γ", "conduction_bottom_at": "near k = (0.3, 0, 0)", "least_direct_gap_eV": 1.42, "least_direct_gap_at": "Γ", "numerical_error_eV": 0.06, "quasiparticle_weight_at_valence_top": 0.75, "quasiparticle_weight_at_conduction_bottom": 0.78, "gap_between_the_same_states_in_r²SCAN_eV": 0.87, "gap_between_the_same_states_with_bare_exchange_eV": 6.1, "band_gap_with_spin_orbit_eV": 1.32, "least_direct_gap_with_spin_orbit_eV": 1.42}, "ground_state": {"method": "r²SCAN", "program": "dft", "energy_above_hull_meV_per_atom": 0, "band_gap_eV": 0.87, "magnetic_order": "none"}, "notes_on_the_results": {"notes": ["At their nearest, the two edges' k-points lie 0.25 Å⁻¹ apart.", "On 32 k-points, with the screening and the empty bands cut off at 100 eV, G₀W₀'s gap is an unconverged 1.26 eV. Extrapolating the mesh, from 16 and 32 points, changes that by 0.00 eV. Extrapolating the basis, by runs with harder PAW files and cutoffs of up to 260 eV on a coarser mesh, and by a remainder that is fitted to higher cutoffs in small cells, changes it by +0.05 eV. An edge lies between the mesh's points, where the correction is interpolated. The numerical error is about ±0.06 eV, mostly from the basis.", "Spin–orbit coupling changes r²SCAN's gap by under 0.02 eV."]}, "run_times": {"this_property": ["G₀W₀@r²SCAN quasiparticle energies with their ground state (20 atoms, 16 k-points, 1,234 bands, 100 eV screening cutoff): 63 s on 16 vCPUs (AMD EPYC).", "G₀W₀@r²SCAN quasiparticle energies with their ground state (20 atoms, 32 k-points, 1,234 bands, 100 eV screening cutoff): 44 s on 60 vCPUs (AMD EPYC).", "G₀W₀@r²SCAN quasiparticle energies with their ground state, 2 runs (20 atoms, 1 k-point): 24 s (1,234 bands, 100 eV screening cutoff) and 56 s (1,320 bands, 105 eV screening cutoff) on 4 vCPUs.", "G₀W₀@r²SCAN quasiparticle energies with their ground state (20 atoms, 1 k-point, 2,507 bands, 165 eV screening cutoff): 31 s on 16 vCPUs (AMD EPYC).", "G₀W₀@r²SCAN quasiparticle energies with their ground state (20 atoms, 1 k-point, 4,866 bands, 260 eV screening cutoff): 73 s on 60 vCPUs (Intel Xeon).", "r²SCAN single point with band energies, 2 runs (20 atoms, 48 k-points): 27 s (bands at 1 k-point) and 47 s (bands at 5 k-points) on 4 vCPUs (Intel Xeon Platinum 8259CL).", "r²SCAN+SOC single point with band energies (20 atoms, 36 k-points, with a search for the band edges over many further k-points): 45 s on 16 vCPUs (AMD EPYC).", "Together these used 2.7 vCPU-hours."]}}